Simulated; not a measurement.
{"formula": "Ti2Pt9Sn", "space_group": "P4/mmm", "property": "Bader charges", "method": {"name": "r²SCAN, with Bader's analysis of the density", "program": "our DFT code", "known_error": "In our tests on over 100 crystals, our DFT code's and VASP's mean charges of an element differed by 0.01 e in the median, and by about 0.3 e at most, in perchlorates, where our DFT code's match a calculation with all the electrons."}, "notes": ["Sites are numbered by element in the order of the structure's list, and are given only where an element's atoms differ by 0.05 e or more.", "A Bader charge is not an oxidation state: in a salt it's usually smaller, and in an alloy it also counts how the atoms share the space.", "Our own script averages the atoms' charges, and gives any maximum of the density on a bond between two like atoms of a non-metal or metalloid to those atoms.", "Electrons between the atoms, as in an electride, count as an atom's unless the density has a maximum there.", "The values leave out spin–orbit coupling."], "structure": {"cell": {"a": 3.953, "c": 11.898}, "sites": [["Ti", "2g", 0, 0, 0.3355], ["Pt", "1c", 0.5, 0.5, 0], ["Pt", "2e", 0, 0.5, 0.5], ["Pt", "2h", 0.5, 0.5, 0.3373], ["Pt", "4i", 0, 0.5, 0.177], ["Sn", "1a", 0, 0, 0]], "relaxed_in": "r²SCAN", "starting_structure": "a calculated one from the Alexandria database"}, "values": {"mean_charges_e": {"Ti": 1.71, "Pt": -0.51, "Sn": 1.17}, "charges_of_unlike_sites_e": {"Pt1": -0.51, "Pt2": -0.57, "Pt3": -0.51, "Pt4": -0.48}, "mean_basin_volumes_Å3": {"Ti": 8.8, "Pt": 17.2, "Sn": 13.8}}, "ground_state": {"method": "r²SCAN", "program": "our DFT code", "energy_above_hull_meV_per_atom": 0, "magnetic_order": "none"}, "run_times": {"this_property": ["Our DFT code, r²SCAN single point with Bader charges (12 atoms, 486 k-points): 30 s on 4 vCPUs (AMD EPYC)."]}}